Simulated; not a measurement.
{"formula": "BaSr3Pb2", "space_group": "Pmc2_1", "property": "Bader charges", "method": {"name": "r²SCAN, with Bader's analysis of the density", "program": "our DFT code", "known_error": "In our tests on over 100 crystals, our DFT code's and VASP's mean charges of an element differed by 0.01 e in the median, and by about 0.3 e at most, in perchlorates, where our DFT code's match a calculation with all the electrons."}, "notes": ["Sites are numbered by element in the order of the structure's list, and are given only where an element's atoms differ by 0.05 e or more.", "A Bader charge is not an oxidation state: in a salt it's usually smaller, and in an alloy it also counts how the atoms share the space.", "Our own script averages the atoms' charges, and gives any maximum of the density on a bond between two like atoms of a non-metal or metalloid to those atoms.", "The values leave out spin–orbit coupling.", "The remaining notes are on the crystal's structure and ground state.", "The ground state's two gaps alone don't show whether spin–orbit coupling has inverted the bands.", "Without spin–orbit coupling, the gap in r²SCAN of a compound of Pb, Bi or Po can be far wider than the real one, as it is in PbTe and Bi₂Te₃.", "With spin–orbit coupling a gap in r²SCAN is usually too narrow, unless the bands are inverted, so it needn't be nearer the real one than the gap without."], "structure": {"cell": {"a": 5.479, "b": 10.187, "c": 8.781}, "sites": [["Ba", "2a", 0, 0.0697, 0], ["Sr", "2a", 0, 0.3286, 0.3693], ["Sr", "2b", 0.5, 0.1781, 0.6703], ["Sr", "2b", 0.5, 0.4283, 0.0426], ["Pb", "2a", 0, 0.357, 0.7609], ["Pb", "2b", 0.5, 0.1474, 0.277]], "relaxed_in": "r²SCAN", "starting_structure": "a calculated one from the Alexandria database"}, "values": {"mean_charges_e": {"Ba": 1.14, "Sr": 1.27, "Pb": -2.47}, "charges_of_unlike_sites_e": {"Sr1": 1.25, "Sr2": 1.25, "Sr3": 1.3, "Pb1": -2.5, "Pb2": -2.44}, "mean_basin_volumes_Å3": {"Ba": 34.5, "Sr": 25.0, "Pb": 67.8}}, "ground_state": {"method": "r²SCAN", "program": "our DFT code", "energy_above_hull_meV_per_atom": 3, "magnetic_order": "none"}, "run_times": {"this_property": ["Our DFT code, r²SCAN single point with Bader charges (12 atoms, 90 k-points): 68 s on 4 vCPUs (Intel Xeon)."]}}